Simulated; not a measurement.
{"formula": "VCrB3", "space_group": "Cmcm", "property": "orbital make-up of the electronic states", "method": {"name": "r²SCAN, with Löwdin's projections of the states", "program": "our DFT code", "known_error": "In our tests on 61 crystals, our DFT code and VASP agreed within 0.05 eV on a centre and 1 point on a share nine times in ten, but another choice of orbitals often changes a share by 10 to 60% of itself, and typically moves a centre by 0.1 eV, or by 0.3 for an early metal's d and 0.7 for a metal's p."}, "notes": ["Our DFT code projects the states on free atoms' orbitals, made orthogonal by Löwdin's method, and our own script averages over energy, so counts and shares are approximate.", "A shell's centre is the mean energy of the middle 80% of its filled states, over all its element's atoms, and its marks are the means around their 10% and 90% points. Its count includes its share of the bonds, so a formally empty shell has one too.", "Energies are from the Fermi level, and states are counted down to −17 eV. A shell may have gaps between its marks, so its centre is a mean and needn't be a level. Weight in a distant band can pull a mark far out, and the centre too.", "Densities of states are of both spins, and are converged to about 5%, except beside narrow peaks and in dips. Those at the Fermi level are averaged over about 0.1 eV, so beside a steep edge they take in its tail.", "The rest of the states lies in shells that aren't named, such as most elements' outer s, or in no orbital, as between the atoms. Most metals' empty p shells aren't projected on, so their neighbours' counts and shares take in part of that weight.", "The remaining notes are on the crystal's structure and ground state.", "r²SCAN puts the magnetic metals Cr, Fe and Co too low in energy beside many of their compounds, so one that has been made can seem unstable, most of all where that element is among its competing phases.", "r²SCAN can give a metal moments that are too large, or that the real one lacks, and can choose the wrong order."], "values": {"filled_shells": {"V 3d": {"electrons_per_atom": 3.9, "centre_eV": -2.66, "lower_mark_eV": -6.1, "upper_mark_eV": -0.6}, "Cr 3d": {"electrons_per_atom": 5.0, "centre_eV": -2.93, "lower_mark_eV": -7.4, "upper_mark_eV": -0.5}, "B 2p": {"electrons_per_atom": 2.6, "centre_eV": -5.59, "lower_mark_eV": -10.4, "upper_mark_eV": -2.6}}, "states_at_the_fermi_level_per_eV_per_atom": 0.32, "mean_states_per_eV_per_atom_in_ranges_from_the_fermi_level": {"−1.5 to 0 eV": 0.38, "−0.3 to 0 eV": 0.35, "0 to 0.3 eV": 0.32, "0 to 1.5 eV": 0.49}, "shares_at_the_fermi_level_percent": {"Cr 3d": 53, "V 3d": 34, "B 2p": 11, "the rest": 2}, "states_at_the_fermi_level_per_eV_per_atom_of_its_element": {"V 3d": 0.55, "Cr 3d": 0.84, "B 2p": 0.058}}, "structure": {"cell": {"a": 3.053, "b": 18.215, "c": 2.952}, "sites": [["V", "4c", 0, 0.2045, 0.25], ["Cr", "4c", 0, 0.9283, 0.25], ["B", "4c", 0, 0.3311, 0.25], ["B", "4c", 0, 0.5235, 0.25], ["B", "4c", 0, 0.617, 0.25]], "relaxed_in": "r²SCAN", "starting_structure": "a calculated one from the Alexandria database"}, "ground_state": {"method": "r²SCAN", "program": "our DFT code", "energy_above_hull_meV_per_atom": 61, "magnetic_order": "antiferromagnetic"}, "notes_on_the_results": {"notes": ["Within 1.5 eV of the Fermi level the density of states, per eV and atom and averaged over about 0.1 eV, is highest (0.75) at the upper end of that range. Within 1.5 eV of the Fermi level it is lowest (0.29) at −1.35 eV.", "The remaining notes are on the crystal's structure and ground state.", "The crystal lies 61 meV per atom above another structure of this formula, one from Alexandria in space group Cmcm too but with its atoms arranged differently."]}, "run_times": {"this_property": ["Our DFT code, r²SCAN single point with density of states (20 atoms, 864 k-points, 5,324-point k-mesh for the density of states, spin-polarised): 4.4 min on 16 vCPUs (AMD EPYC)."]}}